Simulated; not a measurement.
{"formula": "NaTlUBr6", "space_group": "P-31c", "property": "relaxed structure and formation energy", "method": {"name": "r²SCAN+U (U = 1 eV on uranium)", "program": "dft", "known_error": "On oxides and halides of Ce and uranium in our tests, it missed measured formation enthalpies by 0.04 eV per atom on average."}, "notes": ["A learned potential took the relaxation's first steps, and DFT finished it. No distortion of lower symmetry was looked for, except any that an order of spins or orbitals brings, so the crystal may be unstable against one.", "The values with spin–orbit coupling rest on a further run, with no atom moved and the spins started along c. All the others leave it out.", "The hull is built from a list of measured and predicted phases of these elements, in the same method. Most of those were relaxed by a learned potential and then loosely by DFT, which in a few left the potential's cell as it was.", "The energies of the metals with a U, and of O₂, F₂ and Cl₂, each have a shift that is fitted to measured formation enthalpies.", "The formation energy is relative to bcc Na, hcp Tl, uranium's fitted energy and solid Br₂.", "Our list of phases has no other structure of this formula, so none was compared.", "The moments on uranium are the spins alone, without the orbital moment, which opposes the spin and is usually as large or larger. The real moments on uranium, and their order, may be quite different, or they may vanish.", "Uranium has no stable isotope, so this crystal is radioactive.", "The formation energy isn't corrected for spin–orbit coupling.", "In our tests on UO₂, CeO₂ and CeF₃, the gap in r²SCAN+U was about 1 to 3 eV too narrow (against the measured gaps in Chen and Kaltsoyannis, J. Phys. Chem. C 126, 11426, 2022; Lukens et al., Chemical Science, 2023; and Itoh et al., Journal of Luminescence, 2009).", "With spin–orbit coupling a gap in r²SCAN+U is usually too narrow, so it needn't be nearer the real one than the gap without.", "r²SCAN+U can choose the wrong magnetic order, or give one to a crystal that really has none."], "caution": "Some of these results are doubtful; see the notes after them.", "structure": {"cell": {"a": 7.456, "c": 14.088}, "sites": [["Na", "2c", "1/3", "2/3", 0.25], ["Tl", "2b", 0, 0, 0], ["U", "2d", "2/3", "1/3", 0.25], ["Br", "12i", 0.0175, 0.3748, 0.634]], "relaxed_in": "r²SCAN+U (U = 1 eV on uranium)", "before_relaxation": {"source": "a calculated one from the Alexandria database", "space_group": "P-31c", "cell": {"a": 7.547, "c": 14.281}, "sites": [["Na", "2c", "1/3", "2/3", 0.25], ["Tl", "2b", 0, 0, 0], ["U", "2d", "2/3", "1/3", 0.25], ["Br", "12i", 0.0225, 0.3759, 0.6361]]}}, "values": {"formation_energy_eV_per_atom": -1.535, "energy_above_hull_meV_per_atom": 13, "band_gap_eV": 1.59, "gap_is_direct": false, "least_direct_gap_eV": 1.68, "density_g_per_cm3": 4.63, "volume_Å3_per_atom": 37.69, "magnetic_order": "ferromagnetic", "kind_of_order_is_decided_in_this_method": false, "net_moment_μB_per_formula_unit": 2.0, "band_gap_with_spin_orbit_eV": 1.3, "dimensions_of_bonding": 3, "is_polar": false, "nearest_neighbours_Å": {"U–Br": 2.8, "Na–Br": 2.97, "Tl–Br": 3.32}, "neighbours": {"Na": "6 Br at 2.97 Å [NaBr₆ octahedron, angles 80 to 95°]", "Tl": "6 Br at 3.32 Å [TlBr₆ octahedron]", "U": "6 Br at 2.80 Å [UBr₆ octahedron, angles 86 to 95°]", "Br": "1 U at 2.80 Å, 1 Na at 2.97 Å and 1 Tl at 3.32 Å"}, "lowest_mixture_of_other_formulas": [{"formula": "Na2UBr6", "space_group": "P-31m", "share_of_atoms": 0.5, "formation_energy_eV_per_atom": -1.713, "structure_is_by_analogy": true}, {"formula": "Tl2UBr6", "space_group": "P2_1/c", "share_of_atoms": 0.5, "formation_energy_eV_per_atom": -1.382, "structure_is_from": "Alexandria"}], "energy_above_that_mixture_meV_per_atom": 13}, "notes_on_the_results": {"notes": ["Through its 6 Br, Na shares edges with 3 U, and corners with 6 Tl. Through its 6 Br, Tl shares corners with 6 Na and 6 U. Through its 6 Br, U shares edges with 3 Na, and corners with 6 Tl.", "The Na₂UBr₆ in the mixture lies 10 meV per atom below a measured form, which is in space group P-3m1 (COD 1529663).", "The magnetic order is undecided, since the lowest states are too close to rank with confidence. The spins lie 7.5 Å or more apart and hardly couple, so they would be paramagnetic at all but the lowest temperatures.", "The gap depends on the order: in r²SCAN+U and on the same k-points, another state, with opposed spins and no net moment, has a gap that is 0.09 eV wider.", "Occupations of the f shells' natural orbitals, out of 1 for each spin, with U = 1 eV on uranium: U, majority 1.00 × 2, 0.15 × 2, 0.07, 0.04 × 2 and minority 0.09 × 2, 0.08, 0.04 × 2, 0.02, 0.00. These 5f orbitals are found without spin–orbit coupling, which would mix them, so the real states are combinations of them.", "The electrons with a U may settle in several states, and this is the lowest that a search found in this cell.", "The band gap is indirect, from Γ to M. Both edges of the gap belong to the majority spin. The least direct gap within one spin lies at Γ."]}, "run_times": {"relaxation_and_ground_state": ["The learned potential PET-OMat, first guess at the structure, which DFT may not use (18 atoms): 9 s on 4 vCPUs (AMD EPYC).", "r²SCAN+U single point, 9 runs (18 atoms): from 15 s (12 k-points, light settings) to 66 s (18 k-points, spin-polarised) on 4 vCPUs, summing to 5.1 min.", "r²SCAN+U single point, 4 runs (36 atoms, spin-polarised, light settings): from 17 s (9 k-points) to 44 s (16 k-points) on 16 vCPUs, summing to 1.8 min.", "r²SCAN+U search for the lowest filling of the orbitals, 2 runs (18 atoms, 4 k-points, spin-polarised, light settings): 21 s each on 4 vCPUs (Intel Xeon).", "r²SCAN+U relaxation, 3 runs (18 atoms, spin-polarised): from 51 s (75 k-points, 2 steps) to 67 s (18 k-points, 7 steps) on 16 vCPUs, summing to 3.0 min.", "r²SCAN+U single point with band energies, 3 runs (18 atoms, spin-polarised): from 18 s (12 k-points, bands at 12 k-points) to 52 s (75 k-points, bands at 29 k-points) on 16 vCPUs, summing to 1.8 min.", "r²SCAN+U+SOC single point with band energies, 2 runs (18 atoms, 12 k-points): 2.1 min (bands at 12 k-points) and 19 min (with a search for the band edges over many further k-points) on 16 vCPUs (Intel Xeon).", "Together these used 7.9 vCPU-hours."]}}